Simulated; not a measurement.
{"formula": "S8O", "space_group": "Pca2_1", "property": "vacancy", "of": {"defect": "S vacancy", "site": ["S", "4a", 0.0311, 0.5342, 0.4914], "charge": 0}, "method": {"name": "r²SCAN+rVV10 supercell, relaxed in a fixed cell", "program": "dft", "known_error": "In 25 pure metals the vacancy's energy was 0.3 eV from the measured one on average and up to 1.1 eV off, and five vacancies other than O's in compounds with a gap were 0.2 to 1.1 eV too low; no alloy or metallic compound was checked, and of magnetic compounds only two oxides, whose O vacancies were 0.3 and 0.9 eV too high."}, "notes": ["It is in a supercell of 72 atoms that repeats every 11.3 Å.", "Only the neutral defect was calculated, though in a crystal with a gap a charged one may cost less.", "An element's sites are numbered in the order in which the structure lists them.", "The remaining notes are on the crystal's structure and ground state.", "In a crystal of molecules, the gap in r²SCAN+rVV10 was typically 35 to 45% narrower than by G₀W₀ in our tests."], "caution": "Some of these results are doubtful; see the notes after them.", "values": {"formation_energy_with_its_atom_put_in_its_element_eV": 0.25, "the_same_with_no_atom_moved_eV": 1.75, "element_as": "orthorhombic S₈ (space group Fddd)", "change_of_net_moment_muB": 0.0}, "structure": {"cell": {"a": 13.177, "b": 8.01, "c": 7.91}, "sites": [["S", "4a", 0.0214, 0.0275, 0], ["S", "4a", 0.0311, 0.5342, 0.4914], ["S", "4a", 0.0915, 0.1406, 0.5696], ["S", "4a", 0.093, 0.3235, 0.3882], ["S", "4a", 0.121, 0.4524, 0.9201], ["S", "4a", 0.1457, 0.986, 0.1382], ["S", "4a", 0.2043, 0.5668, 0.0969], ["S", "4a", 0.2353, 0.8135, 0.9755], ["O", "4a", 0.1809, 0.8092, 0.8117]], "relaxed_in": "r²SCAN+rVV10", "starting_structure": "a measured one from the Crystallography Open Database"}, "ground_state": {"method": "r²SCAN+rVV10", "program": "dft", "energy_above_hull_meV_per_atom": 48, "magnetic_order": "none"}, "notes_on_the_results": {"notes": ["Of the sites that DFT relaxed, the cheapest is S2.", "Relaxing moves the nearest atoms: 2 S by 0.34 to 0.53 Å inwards. The distances that shorten by 0.4 Å or more, to under 3.6 Å, are 1 S–S from 3.35 to 2.23 Å, 1 S–S from 4.34 to 3.36 Å and 2 S–S from 4.51 to 3.37 Å. One further S atom moves by 0.7 Å.", "The crystal's gap in r²SCAN+rVV10 is 2.43 eV, and the vacancy leaves no level deep in it, and no free electrons or holes. Its filled levels lie up to about 0.1 eV above the valence band.", "A learned potential (PET-OMat) gave DFT its first guesses, and found no other low minimum by pushing the atoms around this vacancy. From the undistorted crystal, DFT reached the same energy. Also relaxed: S4 from its first guess, at the same energy (its largest move is S's 1.52 Å and its shortest new contact is S–S at 1.97 Å); S3, 0.13 eV higher (its largest move is S's 0.95 Å and its shortest new contact is S–S at 2.23 Å); S1, 0.17 eV higher (its largest move is S's 1.26 Å and its shortest new contact is S–S at 2.03 Å); S6, 0.17 eV higher; S5, 0.30 eV higher; S7, 0.30 eV higher; S4 from the undistorted crystal, 0.30 eV higher; S8, 0.65 eV higher.", "The crystal lies above a mixture that has elemental S, so S's chemical potential in it may be above the element's, which would raise the energy by as much."]}, "run_times": {"this_property": ["The learned potential PET-OMat, relaxations of a supercell with a vacancy (71 atoms, 8 defect positions): 98 s on 16 vCPUs (Intel Xeon).", "r²SCAN+rVV10 relaxation in a fixed cell, 17 runs (4 k-points): from 21 s (71 atoms, 11 steps) to 74 s (72 atoms, 8 steps) on 16 vCPUs, summing to 11 min.", "r²SCAN+rVV10 single point, 43 runs (71 atoms): from 11 s (4 k-points) to 64 s (4 k-points, spin-polarised) on 16 vCPUs, summing to 18 min.", "r²SCAN+rVV10 single point, 2 runs (36 atoms): 15 s (8 k-points) and 30 s (16 k-points) on 4 vCPUs.", "Together these used 8.2 vCPU-hours.", "Its runs, timed or not, include those on the perfect crystal, but not any shared ones behind its element's energy."]}}